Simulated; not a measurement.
{"formula": "Na3PaZr2Se6", "space_group": "P-1", "property": "relaxed structure and formation energy", "method": {"name": "r²SCAN", "program": "dft", "known_error": "On compounds of Pa to Cm in our tests, with or without rVV10, it missed over 50 measured formation enthalpies by 0.07 to 0.08 eV per atom and 147 volumes by 2.2% on average. Its competing phases and elements may have used any of our builds. Put on one zero, their energies agreed within 0.13 meV per atom in nine of ten, but about one magnetic run in fifty ended in another state."}, "notes": ["A learned potential took the relaxation's first steps, and DFT finished it. No distortion of lower symmetry was looked for, except any that an order of spins or orbitals brings, so the crystal may be unstable against one.", "The values with spin–orbit coupling rest on a further run, with no atom moved and the spins started along c. All the others leave it out. With Pa to Cm we haven't tested the coupling's effect on the formation energy against measurement, and it can differ much between functionals and between programs.", "The hull is built from a list of measured and predicted phases of these elements, in the same method. Most of those were relaxed by a learned potential and then loosely by DFT, which in a few left the potential's cell as it was.", "In our tests the cohesive energies of 22 transition metals missed by 0.4 eV per atom on average, and a compound carries its elements' errors in proportion.", "In our tests the cohesive energies of Th to Cm missed by up to 1 eV per atom.", "The states at the Fermi level are averaged over about 0.1 eV.", "A label such as Na1 counts that element's sites, in the structure's order.", "Our list of phases has no other structure of this formula, so none was compared.", "Few compounds of Pa have been made, so a missing competing phase is likelier than usual.", "A partly filled 5f shell has several states in r²SCAN, and a calculation can end in one that is up to 0.1 eV per atom above the lowest, with another gap and another ranking of the magnetic orders. In our tests, r²SCAN's volumes for metals with moments on uranium, plutonium or americium ran from 6% too small to 15% too large. An order of the 5f electrons can distort a crystal far more here than it really does: in our tests it strained a cubic one by 3.5%.", "Protactinium has no stable isotope, so this crystal is radioactive.", "DFT can miss strong correlation in the 5f bands of protactinium, so the real states at the Fermi level may be quite different.", "r²SCAN can give a metal moments that are too large, or that the real one lacks, and can choose the wrong order."], "caution": "Some of these results are doubtful; see the notes after them.", "structure": {"cell": {"a": 6.8, "b": 6.8, "c": 7.485, "alpha": 72.33, "beta": 81.36, "gamma": 60.08}, "sites": [["Na", "1a", 0, 0, 0], ["Na", "2i", 0.3259, 0.3421, 0.0013], ["Pa", "1g", 0, 0.5, 0.5], ["Zr", "2i", 0.3464, 0.8446, 0.5002], ["Se", "2i", 0.0025, 0.7686, 0.7272], ["Se", "2i", 0.3408, 0.0793, 0.7408], ["Se", "2i", 0.3439, 0.5792, 0.2722]], "relaxed_in": "r²SCAN", "before_relaxation": {"source": "a calculated one from the Alexandria database", "space_group": "C2/m", "cell": {"a": 6.736, "b": 11.677, "c": 7.61, "beta": 107.19}, "sites": [["Na", "2a", 0, 0, 0], ["Na", "4g", 0, 0.335, 0], ["Pa", "2d", 0, 0.5, 0.5], ["Zr", "4h", 0, 0.167, 0.5], ["Se", "4i", 0.2364, 0, 0.7304], ["Se", "8j", 0.2471, 0.3299, 0.7308]]}}, "values": {"formation_energy_eV_per_atom": -1.537, "energy_above_hull_meV_per_atom": 44, "cohesive_energy_eV_per_atom": 4.55, "band_gap_eV": 0.0, "states_at_fermi_level_per_eV_per_atom": 0.24, "unenhanced_sommerfeld_coefficient_mJ_per_K2_per_mol_of_atoms": 0.56, "density_g_per_cm3": 5.56, "volume_Å3_per_atom": 23.82, "magnetic_order": "antiferromagnetic", "kind_of_order_is_decided_in_this_method": true, "net_moment_μB_per_formula_unit": 0.0, "formation_energy_with_spin_orbit_eV_per_atom": -1.536, "band_gap_with_spin_orbit_eV": 0.0, "states_at_fermi_level_with_spin_orbit_per_eV_per_atom": 0.27, "dimensions_of_bonding": 3, "is_polar": false, "nearest_neighbours_Å": {"Zr–Se": 2.72, "Pa–Se": 2.86, "Na–Se": 2.92}, "neighbours": {"Na1 and Na2": "6 Se at 2.92 to 3.01 Å [NaSe₆ octahedron, angles 81 to 100°]", "Pa": "6 Se (4 at 2.86 and 2 at 2.88 Å) [PaSe₆ octahedron]", "Zr": "6 Se at 2.72 to 2.85 Å and 1 Zr at 3.64 Å [ZrSe₆ octahedron, angles 86 to 96°]", "Se1, Se2 and Se3": "2 Zr at 2.72 to 2.85 Å, 1 Pa at 2.86 to 2.88 Å and 3 Na at 2.92 to 3.01 Å"}, "shortest_distances_of_other_pairs_Å": {"Na–Na": 3.84, "Pa–Zr": 3.85}, "lowest_mixture_of_other_formulas": [{"formula": "Na2PaSe3", "space_group": "C2/m", "share_of_atoms": 0.5, "formation_energy_eV_per_atom": -1.61, "structure_is_from": "OQMD"}, {"formula": "ZrSe", "space_group": "P-6m2", "share_of_atoms": 0.25, "formation_energy_eV_per_atom": -1.554, "structure_is_from": "the Materials Project"}, {"formula": "Na2ZrSe3", "space_group": "C2/m", "share_of_atoms": 0.25, "formation_energy_eV_per_atom": -1.549, "structure_is_from": "the Materials Project"}], "energy_above_that_mixture_meV_per_atom": 44}, "notes_on_the_results": {"notes": ["The crystal's relaxation began in space group C2/m with 12 atoms in the primitive cell, and didn't keep that symmetry.", "Through its 6 Se, each Na shares edges with 6 Na, 2 Pa and 4 Zr, and corners with 2 Pa and 4 Zr. Through its 6 Se, Pa shares edges with 6 Na and 6 Zr, and corners with 6 Na. Through its 6 Se, Zr shares edges with 6 Na, 3 Pa and 3 Zr, and corners with 6 Na.", "The formation energy is relative to bcc Na, tetragonal Pa, ω-Zr (lower in r²SCAN than its usual form) and trigonal Se.", "The moments on protactinium are the spins alone, without the orbital moment, which opposes the spin and is usually as large or larger. The real moments on protactinium, and their order, may be quite different, and in many such metals they vanish.", "Against the structure on which the magnetic orders were first compared, the lowest one's relaxation shifts atoms by up to 0.16 Å."]}, "run_times": {"relaxation_and_ground_state": ["The learned potential PET-MAD, first guess at the structure, which DFT may not use (12 atoms): 13 s on 4 vCPUs (AMD EPYC).", "r²SCAN single point, 2 runs (12 atoms): 13 s (120 k-points, light settings) and 36 s (32 k-points, spin-polarised) on 4 vCPUs (Intel Xeon).", "r²SCAN single point, 25 runs (spin-polarised): from 10 s (12 atoms, 150 k-points, light settings) to 1.8 min (24 atoms, 180 k-points) on 16 vCPUs, summing to 16 min.", "r²SCAN relaxation, 3 runs (spin-polarised): from 75 s (12 atoms, 180 k-points, 10 steps) to 4.6 min (24 atoms, 84 k-points, 7 steps) on 16 vCPUs (Intel Xeon), summing to 9.5 min.", "r²SCAN single point with band energies (24 atoms, 180 k-points, bands at 249 k-points, spin-polarised): 5.3 min on 16 vCPUs (Intel Xeon).", "r²SCAN single point with density of states (24 atoms, 40 k-points, 320-point k-mesh for the density of states, spin-polarised): 65 s on 16 vCPUs (Intel Xeon).", "r²SCAN+SOC single point with density of states (24 atoms, 40 k-points, 320-point k-mesh for the density of states): 6.0 min on 16 vCPUs (Intel Xeon).", "Together these used 10 vCPU-hours."]}}